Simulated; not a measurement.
{"formula": "Sc2Zr2BiSb", "space_group": "I4mm", "property": "orbital make-up of the electronic states", "method": {"name": "r²SCAN, with Löwdin's projections of the states", "program": "our DFT code", "known_error": "In our tests on 61 crystals, our DFT code and VASP agreed within 0.05 eV on a centre and 1 point on a share nine times in ten, but another choice of orbitals often changes a share by 10 to 60% of itself, and typically moves a centre by 0.1 eV, or by 0.3 for an early metal's d and 0.7 for a metal's p."}, "notes": ["Our DFT code projects the states on free atoms' orbitals, made orthogonal by Löwdin's method, and our own script averages over energy, so counts and shares are approximate.", "A shell's centre is the mean energy of the middle 80% of its filled states, over all its element's atoms, and its marks are the means around their 10% and 90% points. Its count includes its share of the bonds, so a formally empty shell has one too.", "Energies are from the Fermi level, and states are counted down to −17 eV. A shell may have gaps between its marks, so its centre is a mean and needn't be a level. Weight in a distant band can pull a mark far out, and the centre too.", "Densities of states are of both spins, and are converged to about 5%, except beside narrow peaks and in dips. Those at the Fermi level are averaged over about 0.1 eV, so beside a steep edge they take in its tail.", "The rest of the states lies in shells that aren't named, such as most elements' outer s, or in no orbital, as between the atoms. Most metals' empty p shells aren't projected on, so their neighbours' counts and shares take in part of that weight.", "The d shell of Sc is wide enough to take in part of the neighbours' states, so its weight in the filled states and at the Fermi level can be too high.", "These states are calculated without spin–orbit coupling, which would split Bi 6p and Sb 5p."], "values": {"filled_shells": {"Sc 3d": {"electrons_per_atom": 1.9, "centre_eV": -1.63, "lower_mark_eV": -5.2, "upper_mark_eV": -0.1}, "Zr 4d": {"electrons_per_atom": 3.2, "centre_eV": -1.53, "lower_mark_eV": -4.3, "upper_mark_eV": -0.3}, "Bi 6s": {"electrons_per_atom": 1.6, "centre_eV": -11.69, "lower_mark_eV": -12.1, "upper_mark_eV": -10.4}, "Bi 6p": {"electrons_per_atom": 3.9, "centre_eV": -3.32, "lower_mark_eV": -4.8, "upper_mark_eV": -1.9}, "Sb 5s": {"electrons_per_atom": 1.5, "centre_eV": -10.13, "lower_mark_eV": -10.5, "upper_mark_eV": -8.7}, "Sb 5p": {"electrons_per_atom": 3.9, "centre_eV": -3.43, "lower_mark_eV": -4.8, "upper_mark_eV": -2.1}}, "states_at_the_fermi_level_per_eV_per_atom": 1.06, "mean_states_per_eV_per_atom_in_ranges_from_the_fermi_level": {"−1.5 to 0 eV": 0.77, "−0.3 to 0 eV": 0.96, "0 to 0.3 eV": 0.88, "0 to 1.5 eV": 0.72}, "shares_at_the_fermi_level_percent": {"Sc 3d": 46, "Zr 4d": 38, "Sb 5p": 2, "Bi 6p": 1, "the rest": 12}, "states_at_the_fermi_level_per_eV_per_atom_of_its_element": {"Sc 3d": 1.47, "Zr 4d": 1.21, "Bi 6s": 0.01, "Bi 6p": 0.091, "Sb 5s": 0.011, "Sb 5p": 0.098}}, "structure": {"cell": {"a": 4.206, "c": 16.06}, "sites": [["Sc", "2a", 0, 0, 0], ["Sc", "2a", 0, 0, 0.3457], ["Zr", "4b", 0, 0.5, 0.1681], ["Bi", "2a", 0, 0, 0.8132], ["Sb", "2a", 0, 0, 0.5296]], "relaxed_in": "r²SCAN", "starting_structure": "a calculated one from the Open Quantum Materials Database"}, "ground_state": {"method": "r²SCAN", "program": "our DFT code", "energy_above_hull_meV_per_atom": 11, "magnetic_order": "none"}, "notes_on_the_results": {"notes": ["Within 1.5 eV of the Fermi level the density of states, per eV and atom and averaged over about 0.1 eV, is highest (1.11) at −0.05 eV. It stays above half of that from −1.33 to +0.47 eV. Within 1.5 eV of the Fermi level it is lowest (0.39) at +0.65 eV."]}, "run_times": {"this_property": ["Our DFT code, r²SCAN single point with density of states (6 atoms, 9×9×9 k-mesh, 16×16×16 k-mesh for the density of states): 27 s on 16 vCPUs (AMD EPYC)."]}}